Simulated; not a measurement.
{"formula": "YB6", "space_group": "Pm-3m", "property": "relaxed structure and ground state", "method": {"name": "HSEsol", "program": "dft", "in_general": "The crystal is relaxed with density functional theory in a plane-wave PAW code, using HSEsol, a hybrid of PBEsol with a quarter of exact exchange at short range, with spin. DFT starts from a learned potential's guess (PET-MAD or PET-OMat) where that lies near the starting structure, and from the starting structure too where the guess goes far. A few collinear magnetic orders are tried wherever a moment survives, and the relaxation keeps the starting symmetry unless such an order lowers it. All this is at 0 K, for perfectly ordered crystals, without zero-point energy, spin–orbit coupling, a Hubbard U or long-range dispersion forces. Here r²SCAN relaxes each crystal first and searches its magnetic orders. HSEsol then relaxes it again on a coarser k-mesh, and its energy is corrected to the usual mesh by the change that r²SCAN shows between the two. In HSE06, where we tested it, that leaves an error of about 2 meV per atom in an insulator, and up to 20 in a metal. Where both functionals give a crystal no moments and a gap of over 0.15 eV, and r²SCAN shows that the coarser mesh displaces its structure, that is corrected in the same way.", "caveats": ["HSEsol keeps HSE06's screening length, which HSE06's authors chose partly by its agreement with 13 solids' measured band gaps."]}, "notes": ["HSEsol began from r²SCAN's result, and ran on a coarser k-mesh. Its energy is corrected to the usual mesh by the change that r²SCAN shows between the two, which in a metal leaves it uncertain by 5 to 20 meV per atom."], "values": {"volume_Å3_per_atom": 9.6, "density_g_per_cm3": 3.8, "formation_energy_eV_per_atom": -0.432, "band_gap_eV": 0.0, "magnetic_order": "none"}, "structure": {"cell": {"a": 4.066}, "sites": [["Y", "1a", 0, 0, 0], ["B", "6f", 0.1993, 0.5, 0.5]], "relaxed_in": "HSEsol", "starting_structure": "a calculated one from the Materials Project", "before_relaxation": {"space_group": "Pm-3m", "cell": {"a": 4.09}, "sites": [["Y", "1a", 0, 0, 0], ["B", "6f", 0.1989, 0.5, 0.5]]}}, "notes_on_the_results": {"notes": ["Relaxed YB₆: space group Pm-3m, 7 atoms in the primitive cell, 9.60 Å³ per atom, 3.80 g/cm³", "Neighbours: Y has 24 B at 2.99 Å. B has 5 B (1 at 1.62 and 4 at 1.73 Å) and 4 Y at 2.99 Å.", "Formation energy: −0.432 eV per atom, from hcp Y (space group P6_3/mmc, ferromagnetic in the lowest state that our search found in HSEsol, unlike the real metal) and α-rhombohedral B (space group R-3m).", "Magnetism: no moments.", "r²SCAN had relaxed the crystal to 9.77 Å³ per atom.", "Band gap (HSEsol): none, so it is a metal."]}, "run_times": {"this_calculation": ["r²SCAN single point, 6 runs (7 atoms): from 3 s (500 k-points, light settings) to 4 s (1,372 k-points) on 4 vCPUs (AMD EPYC), summing to 22 s.", "r²SCAN relaxation (7 atoms, 9×9×9 k-mesh, 6 steps): 5 s on 4 vCPUs (AMD EPYC).", "HSEsol relaxation (7 atoms, 256 k-points, 4 steps): 30 s on 16 vCPUs (Intel Xeon).", "Together these used 9.8 vCPU-minutes."]}}